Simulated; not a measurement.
{"formula": "ZnAu2F12", "space_group": "C2/c", "property": "electric field gradients and quadrupole couplings", "method": {"name": "r²SCAN", "program": "dft", "known_error": "These runs use's own PAW data, which differ from the ground state's."}, "notes": ["The gradients are for atoms at rest. Vzz is the tensor's principal value of largest size. A coupling is the size of eQVzz/h, for the isotope's tabulated quadrupole moment Q (Stone, IAEA, INDC(NDS)-0833, 2021). A site's number counts its element's sites in the structure's order.", "Spin–orbit coupling is left out, which can move the gradients at and beside Au. In our tests it moved some heavy elements' by next to nothing, and Bi's in Bi₂Se₃ by over half.", "The remaining notes are on the crystal's structure and ground state.", "In our tests on compounds of Rh, Ir, Pd, Pt or Au with oxygen or a halogen, the gap in r²SCAN was typically 30 to 50% narrower than HSE06's, which may itself be too wide."], "structure": {"cell": {"a": 10.565, "b": 8.489, "c": 9.834, "beta": 117.11}, "sites": [["Zn", "4e", 0, 0.1664, 0.25], ["Au", "8f", 0.2487, 0.0007, 0.6232], ["F", "8f", 0.1261, 0.1595, 0.4788], ["F", "8f", 0.1262, -0.0014, 0.7243], ["F", "8f", 0.1336, 0.3489, 0.7376], ["F", "8f", 0.131, 0.3345, 0.2396], ["F", "8f", 0.132, 0.157, 0.9914], ["F", "8f", 0.1341, 0.4955, 0.4742]], "relaxed_in": "r²SCAN", "starting_structure": "a guess, made by putting other elements into another crystal's structure, and relaxing or resizing it with learned potentials"}, "values": {"sites": {"Zn": {"Vzz_1e21_V_per_m2": -1.8, "asymmetry": 0.12, "isotope": "67Zn", "quadrupole_coupling_size_MHz": 5.31, "highest_NQR_line_MHz": 1.59}, "Au": {"Vzz_1e21_V_per_m2": -2.9, "asymmetry": 0.31, "Vzz_axis": "at 50° to its shortest bond (to F)", "isotope": "197Au", "quadrupole_coupling_size_MHz": 38.4, "highest_NQR_line_MHz": 19.5}, "F1": {"Vzz_1e21_V_per_m2": 24.3, "asymmetry": 0.21}, "F2": {"Vzz_1e21_V_per_m2": 24.5, "asymmetry": 0.22}, "F3": {"Vzz_1e21_V_per_m2": 36.0, "asymmetry": 0.01}, "F4": {"Vzz_1e21_V_per_m2": 24.8, "asymmetry": 0.21}, "F5": {"Vzz_1e21_V_per_m2": 35.0, "asymmetry": 0.01}, "F6": {"Vzz_1e21_V_per_m2": 35.4, "asymmetry": 0.02}}}, "ground_state": {"method": "r²SCAN", "program": "dft", "energy_above_hull_meV_per_atom": 0, "magnetic_order": "none"}, "notes_on_the_results": {"notes": ["By Löwdin's projections in the DFT code, Au's d orbitals hold 8.23 electrons, and dxy + dx²−y² − (dxz + dyz)/2 − dz² is −0.04, with z along the axis of Vzz. These counts move charge from anions to cations, so they compare only between sites with like neighbours, and to about 0.03 electron. A positive imbalance makes Vzz more positive, but uneven p orbitals, which aren't counted, often outweigh it.", "The gradient at Au is less sure than the known error says. Those of linear gold(I) were 11 to 38% too small, and those of square-planar gold(III) up to 1.9 mm/s off, most of all where the measured one is near zero."]}, "run_times": {"this_property": ["r²SCAN single point with electric field gradients (30 atoms, 128 k-points): 68 s on 4 vCPUs (Intel Xeon).", "r²SCAN single point (30 atoms, 128 k-points): 23 s on 16 vCPUs (AMD EPYC).", "Together these used 11 vCPU-minutes."]}}